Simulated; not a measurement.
{"formula": "Y6BiSb3Se2", "space_group": "C2/m", "property": "plasma frequency and Fermi velocity", "method": {"name": "r²SCAN+rVV10", "program": "The DFT code and BoltzTraP2 26.3.1", "known_error": "In our tests on 28 metals, its plasma frequencies missed the measured ones by 13% in the median and were mostly too high, most of all in the magnets Fe and FeSn, at 1.7 and 2.6 times the measured."}, "notes": ["BoltzTraP2 interpolated the bands from 1171 irreducible k-points. The sums over the Fermi surface are at 300 K, without spin–orbit coupling. The plasma frequency is Drude's, unscreened. All electrons are taken to have one mean free path λ, which isn't calculated. Correlations that make electrons heavier are left out."], "values": {"plasma_frequency_eV": 3.79, "rms_fermi_velocity_1e5_m_per_s": 7.24, "resistivity_times_mean_free_path_1e-16_ohm_m2": 25.4, "lowest_plasma_frequency_eV": 3.69, "highest_plasma_frequency_eV": 3.85, "resistivity_times_mean_free_path_along_best_axis_1e-16_ohm_m2": 24.2, "resistivity_times_mean_free_path_along_worst_axis_1e-16_ohm_m2": 27.1}, "structure": {"cell": {"a": 18.656, "b": 4.291, "c": 8.577, "beta": 103.11}, "sites": [["Y", "4i", 0.1687, 0, 0.5797], ["Y", "4i", 0.1699, 0, 0.09], ["Y", "4i", 0.4963, 0, 0.7435], ["Bi", "2a", 0, 0, 0], ["Sb", "2c", 0, 0, 0.5], ["Sb", "4i", 0.3351, 0, 0.1685], ["Se", "4i", 0.331, 0, 0.6634]], "relaxed_in": "r²SCAN+rVV10", "starting_structure": "a calculated one from the Alexandria database"}, "ground_state": {"method": "r²SCAN+rVV10", "program": "dft", "energy_above_hull_meV_per_atom": 13, "magnetic_order": "none"}, "notes_on_the_results": {"notes": ["The plasma frequency is 3.85 eV along b, 3.82 at 16° from [101] and 3.69 at 26° from [10−1], with a root mean square of 3.79. On their own k-mesh, these sums have 0.29 states per eV and atom at the Fermi level.", "The resistivity times λ is 24.2 × 10⁻¹⁶ Ω m² along b, 25.2 at 20° from the normal to the ab plane and 27.1 at 20° from a, with a harmonic mean of 25.4."]}, "run_times": {"this_property": ["r²SCAN+rVV10 single point with band energies, 7 runs (12 atoms, 162 k-points): from 18 s (bands at 69 k-points) to 54 s (bands at 1,171 k-points) on 16 vCPUs (AMD EPYC), summing to 3.6 min.", "BoltzTraP2, band interpolation and Boltzmann transport, 4 runs (12 atoms, 5 bands): from 3 s (69 irreducible k-points) to 8 s (1,171 irreducible k-points) on 4 vCPUs (AMD EPYC), summing to 19 s.", "Together these used 59 vCPU-minutes."]}}